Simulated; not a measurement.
{"formula": "C", "space_group": "Fd-3m", "property": "point defect", "of": {"defect": "Ge on C's site"}, "method": {"name": "HSE06 supercell at one k-point, with the atoms relaxed from where r²SCAN left them after a search in PBEsol, and corrected for its size, with r²SCAN's changes of energy in a larger supercell of 280 atoms", "program": "VASP 6.6.1, with our DFT code for the band gap and the permittivities, and pydefect 0.10.1 for the correction", "known_error": "This sort of defect wasn't checked systematically, but donors' levels deeper than 0.1 eV were 0.3 eV from measured ones on average, and anion vacancies' 0.5 eV; those tests had no larger supercell and no relaxation in the hybrid. This method failed a later check on impurities of many sorts, though it would have passed without the cases in Ge. It missed 11 of 52 measured levels, and we allowed at most a fifth. With each missed one put at a band edge, it was off by 17% of the gap on average, and a guess of mid-gap by 24%. That leaves out 54 more, which it hadn't settled or hadn't been run for. Of the 33 in hosts other than Ge it missed 2, and was off by 9%, against that guess's 24%."}, "notes": ["Only the nearest neighbours are listed, so longer bonds may be left out.", "The remaining notes are on the crystal's structure and ground state.", "A real form can lie above another if it is made at high pressure or temperature. DFT can also misrank two forms, as r²SCAN puts rutile above anatase, and hcp Co above bcc.", "The gap in r²SCAN is typically 20 to 30% too narrow, by our tests."], "caution": "Some of these results are doubtful; see the notes after them.", "values": {"host_band_gap_eV": 5.3, "stable_charges": [0], "transition_levels": []}, "structure": {"origin_choice": 2, "cell": {"a": 3.56}, "sites": [["C", "8a", 0.125, 0.125, 0.125]], "relaxed_in": "r²SCAN", "starting_structure": "a measured one from the Crystallography Open Database"}, "ground_state": {"method": "r²SCAN", "program": "our DFT code", "energy_above_hull_meV_per_atom": 113, "magnetic_order": "none"}, "notes_on_the_results": {"notes": ["Charges from +2 to −2 were calculated, in a supercell of 128 atoms whose images lie 10.1 Å apart. There, at one mean-value k-point, away from Γ, VASP relaxed 14 defect structures with PBEsol, and then, with r²SCAN, the best at each charge that the defect held. A relaxation stops, often at its first step in the second functional, once it is predicted to gain under 4 meV more in the first or 8 meV in the second, and that gain is counted. One that runs out of steps may have up to 50 meV left. The size correction (after Kumagai and Oba) uses a static permittivity of 5.8.", "VASP then relaxed the perfect cell and two of the defect's structures in HSE06, on the same lattice. The perfect cell's atoms hardly moved. The valence-band top is the perfect cell's highest level, moved by r²SCAN's step from its k-point to the true top, and the gap of 5.3 eV is HSE06's by our DFT code.", "With r²SCAN, VASP also relaxed the states that are stable or nearly so in a larger supercell, of 280 atoms whose images lie 12.8 Å apart, and corrected them likewise. That changed their energies by −0.22 eV at +1 and −0.20 eV at 0. HSE06 wasn't run in that cell, and its energies at those charges are given the same changes.", "The defect is neutral at every Fermi level, with no level found in the gap. No positive state was found to be stable in the gap (though the crossing (+1/0) lies only 0.09 eV inside the valence band). No negative state was found to be stable in the gap.", "Counting from the valence-band top, the study from r²SCAN's energies, in the same gap, has no level in the gap.", "At a charge of 0, it has 4 C at 1.77 Å, where C had 4 C at 1.54 Å.", "The defect's own relaxation in HSE06 gained 0.02 eV at +1 and 0.00 eV at 0.", "HSE06 often makes so wide a gap too narrow, by a few tenths of an eV or, in the widest, by over 2 eV, so levels may lie further from one edge or both than is given, and one just inside the true gap may be missed.", "The functionals r²SCAN and HSE06 agree that this defect stays neutral, with no donor or acceptor level. The defect has no settled list of charges in DD-RSH-CAM. These results aren't independent: each hybrid starts from r²SCAN's structures and spins and tries no other charge, and r²SCAN takes HSE06's band edges.", "Across a series of dopants on C's site in this crystal, r²SCAN, HSE06 and DD-RSH-CAM agree on the trend of the levels that all three give as values. Among 16 dopants, 226 pairs of those levels have the same charges and lie at least 5% of the gap apart in some functional, and all three put 226 of these pairs in the same order. That leaves out any level that one of them doesn't settle, on which they may agree less. On whether a dopant can turn positive, negative, both or neither anywhere in the gap, they agree for 14 of the 15 whose stable charges all three give.", "The remaining notes are on the crystal's structure and ground state.", "Another structure of this formula, a measured one (COD 1200018) in space group R-3m, whose strongest bonds, judged by their lengths, form layers, lies 113 meV per atom below the crystal."]}, "run_times": {"this_property": ["Our DFT code, r²SCAN single point (2 atoms, 9×9×9 k-mesh): 3 s on 4 vCPUs (AMD EPYC).", "Our DFT code, HSE06 single point with band energies (2 atoms, 432 k-points, bands at 2 k-points): 3 s on 16 vCPUs (Intel Xeon).", "Our DFT code, r²SCAN single point with band energies (2 atoms, 12×12×12 k-mesh, bands at 4 k-points): 2 s on 4 vCPUs (AMD EPYC).", "Our DFT code, r²SCAN DFPT Γ-point phonons, permittivity and Born charges with their ground state (2 atoms, 9×9×9 k-mesh, further k-points of its own for the field's response): 4 s on 4 vCPUs (AMD EPYC).", "pydefect, finite-size charge corrections, 14 runs: 1 to 3 s each on 4 vCPUs (AMD EPYC), summing to 29 s.", "Its runs, timed or not, include those on the perfect crystal, and the semilocal search for the defect's structures."]}}